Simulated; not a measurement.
{"material": "amorphous Sc₀.₈Pr₀.₂O₁.₅ on GaN", "family": "amorphous insulators on GaN and silicon carbide", "design": {"channel": "GaN", "host": "Sc", "guest": "Pr", "share": 0.2, "nitrogen": 0}, "what": "one periodic stack of amorphous Sc₀.₈Pr₀.₂O₁.₅ and GaN(0001), with two interfaces", "formula": "Ga120Pr9Sc35H18N120O75", "method": "Quenched from the melt with the learned potential PET-MAD, and partly relaxed in r²SCAN (our DFT code) with the channel's inner planes held. The barriers use this stack's line-up, HSE06 edges for the channel, and dielectric-dependent PBE0 edges for the vibrating glass. The channel is two mirrored halves, whose backs are capped with hydrogen and face each other across a gap.", "check_against_measurements": {"summary": "Barriers for holes were compared with 18 photoemission values from three groups, mostly of simple oxides on GaN. A change of insulator within one group's values was 0.63 eV off, against 1.03 eV for predicting no change, but among the metal oxides alone it was hardly better than predicting no change. Barriers for electrons failed the same check (1.6 eV off, no better than no change), and oxynitrides, the interface's own dipole and the other properties are unchecked.", "properties": {"barrier for holes": {"bar": "missed, with an error in a change of 0.63 eV, where 0.5 was allowed and predicting no change gives 1.03", "least_change_taken_as_resolved": "0.65 eV"}}, "failed": {"barrier for electrons": "an error in a change of 1.63 eV, against a bar of 0.50 and 1.60 for predicting no change"}}, "known_limit": "Against 12 measured cases on GaN and SiC, ten of this method's conduction edges were within about 0.8 eV, as often high as low. MgO's was about 3 eV too low, and that of an oxide of Al and Ti 1.5 eV too high. So a change in the barrier for electrons between insulators was no better than predicting none. Where our DFT code holds a lanthanide's 4f shell in the core, it uses pslibrary's PAW files with an added f projector. That projector was set by agreement with VASP, so a repeat in VASP isn't wholly independent.", "caveats": ["The learned potential treated Pr as La. DFT has Pr with its 4f shell in the core, so the edges leave out any 4f levels.", "By our own rule, a cell is partly crystallised if its cations' strongest Bragg peak is over half a perfect crystal's. Glassy ones have 0.15 to 0.4 of it, and some lie between.", "The hybrid's gaps of these glasses can miss those of real films by about 2 eV either way. Silica's is 9.9 eV against a measured 8.9 (Afanas'ev and Stesmans, 2000), and MgO's barriers on GaN are 2.3 eV for holes and 0.1 for electrons, against a measured 1.2 and 2.8 (Supardan and colleagues, 2019)."], "quench_ps": 13.8, "partly_crystallised": false, "strongest_bragg_peak_of_the_cations": 0.208, "barriers_ev": {"electrons": 1.653, "holes": 0.903}, "r2scan_gap_at_one_k_point_ev": 2.398, "largest_force_left_ev_angstrom": 0.099, "structure_from_learned_potential": {"lattice_angstrom": [[9.567, 5.524, 0.0], [-9.567, 5.524, 0.0], [0.0, 0.0, 46.96]], "sites_fractional": [["Ga", 0.0031, 0.502, 0.5967], ["Ga", 0.1681, 0.8365, 0.5966], ["Ga", 0.0025, 0.0035, 0.5984], ["Ga", 0.165, 0.3317, 0.5993], ["Ga", 0.335, 0.6666, 0.5985], ["Ga", 0.335, 0.1715, 0.6], ["Ga", 0.5001, 0.5021, 0.5887], ["Ga", 0.6748, 0.8399, 0.5956], ["Ga", 0.4989, 0.0027, 0.598], ["Ga", 0.671, 0.335, 0.5987], ["Ga", 0.8371, 0.6686, 0.5981], ["Ga", 0.8337, 0.1682, 0.5981], ["N", 0.1707, 0.6692, 0.584], ["N", 0.3344, 0.005, 0.5839], ["N", 0.17, 0.1696, 0.5846], ["N", 0.3307, 0.4983, 0.5835], ["N", 0.5017, 0.8348, 0.5846], ["N", 0.5038, 0.3356, 0.5843], ["N", 0.6698, 0.6681, 0.5832], ["N", 0.8388, 0.0067, 0.5829], ["N", 0.6666, 0.1674, 0.5844], ["N", 0.8352, 0.5021, 0.5837], ["N", 0.0, 0.8358, 0.5838], ["N", 0.0014, 0.3345, 0.5839], ["Ga", 0.1671, 0.667, 0.5423], ["Ga", 0.3336, 0.0009, 0.5425], ["Ga", 0.1672, 0.1669, 0.543], ["Ga", 0.3301, 0.4994, 0.5413], ["Ga", 0.4997, 0.8337, 0.5427], ["Ga", 0.5002, 0.3307, 0.5418], ["Ga", 0.6695, 0.6689, 0.541], ["Ga", 0.8352, 0.0021, 0.5419], ["Ga", 0.6669, 0.1664, 0.5426], ["Ga", 0.8335, 0.5001, 0.5424], ["Ga", 0.0003, 0.8342, 0.5424], ["Ga", 1.0, 0.333, 0.5425], ["N", 0.0, 0.5, 0.5285], ["N", 0.1667, 0.8333, 0.5285], ["N", 0.0, 0.0, 0.5285], ["N", 0.1667, 0.3333, 0.5285], ["N", 0.3333, 0.6667, 0.5285], ["N", 0.3333, 0.1667, 0.5285], ["N", 0.5, 0.5, 0.5285], ["N", 0.6667, 0.8333, 0.5285], ["N", 0.5, 0.0, 0.5285], ["N", 0.6667, 0.3333, 0.5285], ["N", 0.8333, 0.6667, 0.5285], ["N", 0.8333, 0.1667, 0.5285], ["Ga", 0.0, 0.5, 0.4869], ["Ga", 0.1667, 0.8333, 0.4869], ["Ga", 0.0, 0.0, 0.4869], ["Ga", 0.1667, 0.3333, 0.4869], ["Ga", 0.3333, 0.6667, 0.4869], ["Ga", 0.3333, 0.1667, 0.4869], ["Ga", 0.5, 0.5, 0.4869], ["Ga", 0.6667, 0.8333, 0.4869], ["Ga", 0.5, 0.0, 0.4869], ["Ga", 0.6667, 0.3333, 0.4869], ["Ga", 0.8333, 0.6667, 0.4869], ["Ga", 0.8333, 0.1667, 0.4869], ["N", 0.1667, 0.6667, 0.4732], ["N", 0.3333, 1.0, 0.4732], ["N", 0.1667, 0.1667, 0.4732], ["N", 0.3333, 0.5, 0.4732], ["N", 0.5, 0.8333, 0.4732], ["N", 0.5, 0.3333, 0.4732], ["N", 0.6667, 0.6667, 0.4732], ["N", 0.8333, 1.0, 0.4732], ["N", 0.6667, 0.1667, 0.4732], ["N", 0.8333, 0.5, 0.4732], ["N", 0.0, 0.8333, 0.4732], ["N", 1.0, 0.3333, 0.4732], ["Ga", 0.1667, 0.6667, 0.4316], ["Ga", 0.3333, 1.0, 0.4316], ["Ga", 0.1667, 0.1667, 0.4316], ["Ga", 0.3333, 0.5, 0.4316], ["Ga", 0.5, 0.8333, 0.4316], ["Ga", 0.5, 0.3333, 0.4316], ["Ga", 0.6667, 0.6667, 0.4316], ["Ga", 0.8333, 1.0, 0.4316], ["Ga", 0.6667, 0.1667, 0.4316], ["Ga", 0.8333, 0.5, 0.4316], ["Ga", 0.0, 0.8333, 0.4316], ["Ga", 1.0, 0.3333, 0.4316], ["N", 0.0, 0.5, 0.4179], ["N", 0.1667, 0.8333, 0.4179], ["N", 0.0, 0.0, 0.4179], ["N", 0.1667, 0.3333, 0.4179], ["N", 0.3333, 0.6667, 0.4179], ["N", 0.3333, 0.1667, 0.4179], ["N", 0.5, 0.5, 0.4179], ["N", 0.6667, 0.8333, 0.4179], ["N", 0.5, 0.0, 0.4179], ["N", 0.6667, 0.3333, 0.4179], ["N", 0.8333, 0.6667, 0.4179], ["N", 0.8333, 0.1667, 0.4179], ["Ga", 0.0, 0.5, 0.3763], ["Ga", 0.1667, 0.8333, 0.3763], ["Ga", 0.0, 0.0, 0.3763], ["Ga", 0.1667, 0.3333, 0.3763], ["Ga", 0.3333, 0.6667, 0.3763], ["Ga", 0.3333, 0.1667, 0.3763], ["Ga", 0.5, 0.5, 0.3763], ["Ga", 0.6667, 0.8333, 0.3763], ["Ga", 0.5, 0.0, 0.3763], ["Ga", 0.6667, 0.3333, 0.3763], ["Ga", 0.8333, 0.6667, 0.3763], ["Ga", 0.8333, 0.1667, 0.3763], ["N", 0.1667, 0.6667, 0.3626], ["N", 0.3333, 1.0, 0.3626], ["N", 0.1667, 0.1667, 0.3626], ["N", 0.3333, 0.5, 0.3626], ["N", 0.5, 0.8333, 0.3626], ["N", 0.5, 0.3333, 0.3626], ["N", 0.6667, 0.6667, 0.3626], ["N", 0.8333, 1.0, 0.3626], ["N", 0.6667, 0.1667, 0.3626], ["N", 0.8333, 0.5, 0.3626], ["N", 0.0, 0.8333, 0.3626], ["N", 1.0, 0.3333, 0.3626], ["H", 0.3333, 1.0, 0.3409], ["H", 0.1667, 0.1667, 0.3409], ["H", 0.3333, 0.5, 0.3409], ["H", 0.5, 0.8333, 0.3409], ["H", 0.6667, 0.6667, 0.3409], ["H", 0.6667, 0.1667, 0.3409], ["H", 0.8333, 0.5, 0.3409], ["H", 0.0, 0.8333, 0.3409], ["H", 1.0, 0.3333, 0.3409], ["Ga", 0.0021, 0.4993, 0.9995], ["Ga", 0.1669, 0.8329, 0.0019], ["Ga", 1.0, 0.9974, 0.0003], ["Ga", 0.1667, 0.3331, 0.0071], ["Ga", 0.3354, 0.6695, 0.9969], ["Ga", 0.3346, 0.1662, 0.0002], ["Ga", 0.5024, 0.4997, 0.999], ["Ga", 0.6666, 0.8323, 0.9989], ["Ga", 0.4981, 0.9997, 0.9969], ["Ga", 0.6672, 0.3313, 0.0013], ["Ga", 0.8308, 0.6647, 1.0], ["Ga", 0.8337, 0.1635, 0.001], ["N", 0.1683, 0.6652, 0.0133], ["N", 0.3339, 0.0001, 0.0138], ["N", 0.1668, 0.1656, 0.0138], ["N", 0.335, 0.5017, 0.0123], ["N", 0.5006, 0.8339, 0.0121], ["N", 0.5003, 0.3336, 0.0139], ["N", 0.6645, 0.6663, 0.0137], ["N", 0.833, 0.9967, 0.0139], ["N", 0.6657, 0.1629, 0.0133], ["N", 0.8354, 0.4994, 0.0134], ["N", 0.9992, 0.8313, 0.0142], ["N", 0.9995, 0.3326, 0.0145], ["Ga", 0.1673, 0.6663, 0.055], ["Ga", 0.3344, 1.0, 0.0552], ["Ga", 0.1668, 0.1647, 0.0561], ["Ga", 0.3359, 0.5029, 0.0554], ["Ga", 0.5003, 0.834, 0.0541], ["Ga", 0.5002, 0.3337, 0.0553], ["Ga", 0.6667, 0.6672, 0.0551], ["Ga", 0.8327, 0.9988, 0.0553], ["Ga", 0.6655, 0.1653, 0.055], ["Ga", 0.8337, 0.5004, 0.0551], ["Ga", 0.9997, 0.8327, 0.0555], ["Ga", 0.9983, 0.3335, 0.0563], ["N", 0.0, 0.5, 0.0689], ["N", 0.1667, 0.8333, 0.0689], ["N", 0.0, 0.0, 0.0689], ["N", 0.1667, 0.3333, 0.0689], ["N", 0.3333, 0.6667, 0.0689], ["N", 0.3333, 0.1667, 0.0689], ["N", 0.5, 0.5, 0.0689], ["N", 0.6667, 0.8333, 0.0689], ["N", 0.5, 0.0, 0.0689], ["N", 0.6667, 0.3333, 0.0689], ["N", 0.8333, 0.6667, 0.0689], ["N", 0.8333, 0.1667, 0.0689], ["Ga", 0.0, 0.5, 0.1106], ["Ga", 0.1667, 0.8333, 0.1106], ["Ga", 0.0, 0.0, 0.1106], ["Ga", 0.1667, 0.3333, 0.1106], ["Ga", 0.3333, 0.6667, 0.1106], ["Ga", 0.3333, 0.1667, 0.1106], ["Ga", 0.5, 0.5, 0.1106], ["Ga", 0.6667, 0.8333, 0.1106], ["Ga", 0.5, 0.0, 0.1106], ["Ga", 0.6667, 0.3333, 0.1106], ["Ga", 0.8333, 0.6667, 0.1106], ["Ga", 0.8333, 0.1667, 0.1106], ["N", 0.1667, 0.6667, 0.1242], ["N", 0.3333, 1.0, 0.1242], ["N", 0.1667, 0.1667, 0.1242], ["N", 0.3333, 0.5, 0.1242], ["N", 0.5, 0.8333, 0.1242], ["N", 0.5, 0.3333, 0.1242], ["N", 0.6667, 0.6667, 0.1242], ["N", 0.8333, 1.0, 0.1242], ["N", 0.6667, 0.1667, 0.1242], ["N", 0.8333, 0.5, 0.1242], ["N", 0.0, 0.8333, 0.1242], ["N", 1.0, 0.3333, 0.1242], ["Ga", 0.1667, 0.6667, 0.1659], ["Ga", 0.3333, 1.0, 0.1659], ["Ga", 0.1667, 0.1667, 0.1659], ["Ga", 0.3333, 0.5, 0.1659], ["Ga", 0.5, 0.8333, 0.1659], ["Ga", 0.5, 0.3333, 0.1659], ["Ga", 0.6667, 0.6667, 0.1659], ["Ga", 0.8333, 1.0, 0.1659], ["Ga", 0.6667, 0.1667, 0.1659], ["Ga", 0.8333, 0.5, 0.1659], ["Ga", 0.0, 0.8333, 0.1659], ["Ga", 1.0, 0.3333, 0.1659], ["N", 0.0, 0.5, 0.1795], ["N", 0.1667, 0.8333, 0.1795], ["N", 0.0, 0.0, 0.1795], ["N", 0.1667, 0.3333, 0.1795], ["N", 0.3333, 0.6667, 0.1795], ["N", 0.3333, 0.1667, 0.1795], ["N", 0.5, 0.5, 0.1795], ["N", 0.6667, 0.8333, 0.1795], ["N", 0.5, 0.0, 0.1795], ["N", 0.6667, 0.3333, 0.1795], ["N", 0.8333, 0.6667, 0.1795], ["N", 0.8333, 0.1667, 0.1795], ["Ga", 0.0, 0.5, 0.2212], ["Ga", 0.1667, 0.8333, 0.2212], ["Ga", 0.0, 0.0, 0.2212], ["Ga", 0.1667, 0.3333, 0.2212], ["Ga", 0.3333, 0.6667, 0.2212], ["Ga", 0.3333, 0.1667, 0.2212], ["Ga", 0.5, 0.5, 0.2212], ["Ga", 0.6667, 0.8333, 0.2212], ["Ga", 0.5, 0.0, 0.2212], ["Ga", 0.6667, 0.3333, 0.2212], ["Ga", 0.8333, 0.6667, 0.2212], ["Ga", 0.8333, 0.1667, 0.2212], ["N", 0.1667, 0.6667, 0.2349], ["N", 0.3333, 1.0, 0.2349], ["N", 0.1667, 0.1667, 0.2349], ["N", 0.3333, 0.5, 0.2349], ["N", 0.5, 0.8333, 0.2349], ["N", 0.5, 0.3333, 0.2349], ["N", 0.6667, 0.6667, 0.2349], ["N", 0.8333, 1.0, 0.2349], ["N", 0.6667, 0.1667, 0.2349], ["N", 0.8333, 0.5, 0.2349], ["N", 0.0, 0.8333, 0.2349], ["N", 1.0, 0.3333, 0.2349], ["H", 0.3333, 1.0, 0.2566], ["H", 0.1667, 0.1667, 0.2566], ["H", 0.3333, 0.5, 0.2566], ["H", 0.5, 0.8333, 0.2566], ["H", 0.6667, 0.6667, 0.2566], ["H", 0.6667, 0.1667, 0.2566], ["H", 0.8333, 0.5, 0.2566], ["H", 0.0, 0.8333, 0.2566], ["H", 1.0, 0.3333, 0.2566], ["O", 0.1523, 0.3295, 0.6384], ["O", 0.3564, 0.1838, 0.6386], ["Sc", 0.111, 0.51, 0.8331], ["Sc", 0.1277, 0.1668, 0.7715], ["O", 0.1669, 0.6431, 0.6838], ["Sc", 0.5434, 0.9053, 0.8217], ["O", 0.6522, 0.475, 0.91], ["O", 0.5375, 0.673, 0.9056], ["Pr", 0.8274, 0.3197, 0.9332], ["O", 0.4894, 0.819, 0.7106], ["O", 0.385, 0.9333, 0.7536], ["O", 0.4784, 0.9958, 0.958], ["Sc", 0.8472, 0.0025, 0.9403], ["O", 0.8554, 0.8454, 0.9145], ["Pr", 0.5311, 0.8336, 0.6607], ["O", 0.8734, 0.0079, 0.6903], ["Pr", 0.4799, 0.6158, 0.8596], ["O", 0.1446, 0.9517, 0.9082], ["Sc", 0.1618, 0.6698, 0.9403], ["O", 0.8413, 0.7949, 0.8582], ["Sc", 0.2415, 0.0015, 0.7329], ["O", 0.9172, 0.3763, 0.7877], ["O", 0.5479, 0.4523, 0.8476], ["O", 0.8481, 0.5086, 0.6844], ["O", 0.8387, 0.6727, 0.6374], ["O", 0.1617, 0.8306, 0.9618], ["O", 0.0716, 0.6319, 0.8569], ["Sc", 0.8528, 0.1775, 0.7988], ["O", 0.3492, 0.6426, 0.6369], ["O", 0.6653, 0.324, 0.9619], ["O", 0.2388, 0.4564, 0.8539], ["O", 0.008, 0.1055, 0.8091], ["Sc", 0.5826, 0.696, 0.7199], ["O", 0.2907, 0.3373, 0.8016], ["Sc", 0.5892, 0.9902, 0.7438], ["Sc", 0.4979, 0.3701, 0.807], ["Sc", 0.663, 0.6501, 0.9339], ["O", 0.9755, 0.795, 0.6863], ["O", 0.6751, 0.8387, 0.9585], ["O", 0.2372, 0.6177, 0.7487], ["Pr", 0.9572, 0.3478, 0.7339], ["O", 0.8553, 0.1657, 0.9623], ["Sc", 0.1378, 0.2549, 0.8389], ["O", 0.3072, 0.9476, 0.6961], ["O", 0.2285, 0.0384, 0.7808], ["O", 0.6909, 0.186, 0.7269], ["Sc", 0.8793, 0.9635, 0.7315], ["Sc", 0.8586, 0.5206, 0.7848], ["O", 0.5155, 0.4972, 0.9598], ["Sc", 0.8494, 0.1732, 0.8696], ["Sc", 0.3236, 0.0079, 0.6557], ["Sc", 0.3728, 0.3826, 0.7221], ["O", 0.4661, 0.1895, 0.8268], ["O", 0.6614, 0.7133, 0.6815], ["Pr", 0.5159, 0.858, 0.9228], ["Pr", 0.2586, 0.8536, 0.8644], ["O", 0.3839, 0.2075, 0.7257], ["O", 0.98, 0.2999, 0.8355], ["Sc", 0.9909, 0.8199, 0.9394], ["Sc", 0.6917, 0.707, 0.7775], ["O", 0.7473, 0.0436, 0.8366], ["Sc", 0.2767, 0.7625, 0.7156], ["Sc", 0.076, 0.8909, 0.8051], ["O", 0.5825, 0.4591, 0.7117], ["Sc", 0.2079, 0.4961, 0.6655], ["Sc", 0.3174, 0.0084, 0.936], ["Sc", 0.608, 0.3124, 0.7344], ["O", 0.7926, 0.7377, 0.737], ["O", 0.9957, 0.0138, 0.6374], ["O", 0.1137, 0.7742, 0.7384], ["Sc", 0.3019, 0.5082, 0.7736], ["O", 0.6184, 0.7728, 0.8143], ["O", 0.5469, 0.2777, 0.7741], ["O", 0.6868, 0.3484, 0.6377], ["O", 0.4681, 0.8365, 0.8612], ["Sc", 0.8549, 0.8476, 0.6618], ["O", 0.7016, 0.8442, 0.6335], ["Pr", 0.8597, 0.5953, 0.8776], ["O", 0.0013, 0.3326, 0.6849], ["O", 0.6925, 0.5409, 0.7954], ["O", 0.6258, 0.0565, 0.7879], ["O", 0.3581, 0.4957, 0.6909], ["O", 0.1665, 0.8412, 0.6358], ["O", 0.9178, 0.1433, 0.7586], ["O", 0.7994, 0.3293, 0.8795], ["O", 0.6749, 0.8674, 0.7497], ["O", 0.8818, 0.8394, 0.7938], ["O", 0.8336, 0.4822, 0.7438], ["O", 0.454, 0.1678, 0.9106], ["Sc", 0.0241, 0.6795, 0.6602], ["O", 0.0063, 0.5078, 0.6362], ["Sc", 0.008, 0.9536, 0.8811], ["Sc", 0.8524, 0.3588, 0.659], ["O", 0.8377, 0.1822, 0.6378], ["O", 0.1204, 0.9469, 0.8456], ["O", 0.0794, 0.0373, 0.7373], ["O", 0.331, 0.6776, 0.958], ["O", 0.0159, 0.4882, 0.9603], ["Sc", 0.5134, 0.3293, 0.9409], ["Pr", 0.5624, 0.2762, 0.8706], ["Pr", 0.628, 0.494, 0.6647], ["O", 0.0007, 0.9921, 0.9613], ["O", 0.4788, 0.989, 0.6373], ["O", 0.0422, 0.6937, 0.797], ["O", 0.014, 0.132, 0.8721], ["O", 0.35, 0.8912, 0.8125], ["O", 0.2611, 0.6114, 0.8043], ["Sc", 0.4361, 0.0785, 0.7903], ["O", 0.1975, 0.3431, 0.7471], ["O", 0.3412, 0.1714, 0.9612], ["Sc", 0.9831, 0.1664, 0.6599], ["O", 0.7736, 0.083, 0.9083], ["Sc", 0.8246, 0.9058, 0.8279], ["Sc", 0.9158, 0.6695, 0.7203], ["Sc", 0.229, 0.7473, 0.7782], ["O", 0.4859, 0.5626, 0.755], ["O", 0.3008, 0.8245, 0.9124], ["O", 0.9891, 0.649, 0.916], ["O", 0.8232, 0.6747, 0.9613]]}, "structure_after_r2scan": {"lattice_angstrom": [[9.567, 5.524, 0.0], [-9.567, 5.524, 0.0], [0.0, 0.0, 46.96]], "sites_fractional": [["Ga", 0.0001, 0.4999, 0.5969], ["Ga", 0.1652, 0.8343, 0.597], ["Ga", 0.9991, 0.0008, 0.5988], ["Ga", 0.162, 0.329, 0.5999], ["Ga", 0.331, 0.6634, 0.5987], ["Ga", 0.3322, 0.1686, 0.6003], ["Ga", 0.498, 0.5003, 0.5888], ["Ga", 0.6708, 0.8377, 0.5962], ["Ga", 0.496, 0.9995, 0.5988], ["Ga", 0.6681, 0.3324, 0.5985], ["Ga", 0.8341, 0.6663, 0.5982], ["Ga", 0.831, 0.166, 0.5981], ["N", 0.1678, 0.6674, 0.5841], ["N", 0.3322, 0.0025, 0.5842], ["N", 0.1671, 0.1672, 0.5849], ["N", 0.328, 0.4958, 0.5838], ["N", 0.498, 0.832, 0.5847], ["N", 0.5007, 0.3331, 0.5843], ["N", 0.6676, 0.6671, 0.5832], ["N", 0.8359, 0.004, 0.5831], ["N", 0.6635, 0.1645, 0.5844], ["N", 0.8329, 0.5002, 0.5837], ["N", 0.9976, 0.8339, 0.584], ["N", 0.9994, 0.3329, 0.584], ["Ga", 0.1667, 0.667, 0.5425], ["Ga", 0.3334, 0.0005, 0.5428], ["Ga", 0.1667, 0.1667, 0.5433], ["Ga", 0.3295, 0.4991, 0.5416], ["Ga", 0.4994, 0.8336, 0.5429], ["Ga", 0.4999, 0.3303, 0.5419], ["Ga", 0.6693, 0.6688, 0.5413], ["Ga", 0.8349, 0.0017, 0.5422], ["Ga", 0.6663, 0.1658, 0.5428], ["Ga", 0.8334, 0.5001, 0.5425], ["Ga", 0.9999, 0.8341, 0.5426], ["Ga", 0.9999, 0.3329, 0.5427], ["N", 0.0, 0.5, 0.5285], ["N", 0.1667, 0.8333, 0.5285], ["N", 0.0, 0.0, 0.5285], ["N", 0.1667, 0.3333, 0.5285], ["N", 0.3333, 0.6667, 0.5285], ["N", 0.3333, 0.1667, 0.5285], ["N", 0.5, 0.5, 0.5285], ["N", 0.6667, 0.8333, 0.5285], ["N", 0.5, 0.0, 0.5285], ["N", 0.6667, 0.3333, 0.5285], ["N", 0.8333, 0.6667, 0.5285], ["N", 0.8333, 0.1667, 0.5285], ["Ga", 0.0, 0.5, 0.4869], ["Ga", 0.1667, 0.8333, 0.4869], ["Ga", 0.0, 0.0, 0.4869], ["Ga", 0.1667, 0.3333, 0.4869], ["Ga", 0.3333, 0.6667, 0.4869], ["Ga", 0.3333, 0.1667, 0.4869], ["Ga", 0.5, 0.5, 0.4869], ["Ga", 0.6667, 0.8333, 0.4869], ["Ga", 0.5, 0.0, 0.4869], ["Ga", 0.6667, 0.3333, 0.4869], ["Ga", 0.8333, 0.6667, 0.4869], ["Ga", 0.8333, 0.1667, 0.4869], ["N", 0.1667, 0.6667, 0.4732], ["N", 0.3333, 1.0, 0.4732], ["N", 0.1667, 0.1667, 0.4732], ["N", 0.3333, 0.5, 0.4732], ["N", 0.5, 0.8333, 0.4732], ["N", 0.5, 0.3333, 0.4732], ["N", 0.6667, 0.6667, 0.4732], ["N", 0.8333, 1.0, 0.4732], ["N", 0.6667, 0.1667, 0.4732], ["N", 0.8333, 0.5, 0.4732], ["N", 0.0, 0.8333, 0.4732], ["N", 1.0, 0.3333, 0.4732], ["Ga", 0.1667, 0.6667, 0.4316], ["Ga", 0.3333, 1.0, 0.4316], ["Ga", 0.1667, 0.1667, 0.4316], ["Ga", 0.3333, 0.5, 0.4316], ["Ga", 0.5, 0.8333, 0.4316], ["Ga", 0.5, 0.3333, 0.4316], ["Ga", 0.6667, 0.6667, 0.4316], ["Ga", 0.8333, 1.0, 0.4316], ["Ga", 0.6667, 0.1667, 0.4316], ["Ga", 0.8333, 0.5, 0.4316], ["Ga", 0.0, 0.8333, 0.4316], ["Ga", 1.0, 0.3333, 0.4316], ["N", 0.0, 0.5, 0.4179], ["N", 0.1667, 0.8333, 0.4179], ["N", 0.0, 0.0, 0.4179], ["N", 0.1667, 0.3333, 0.4179], ["N", 0.3333, 0.6667, 0.4179], ["N", 0.3333, 0.1667, 0.4179], ["N", 0.5, 0.5, 0.4179], ["N", 0.6667, 0.8333, 0.4179], ["N", 0.5, 0.0, 0.4179], ["N", 0.6667, 0.3333, 0.4179], ["N", 0.8333, 0.6667, 0.4179], ["N", 0.8333, 0.1667, 0.4179], ["Ga", 0.0, 0.5, 0.3763], ["Ga", 0.1667, 0.8333, 0.3763], ["Ga", 0.0, 0.0, 0.3763], ["Ga", 0.1667, 0.3333, 0.3763], ["Ga", 0.3333, 0.6667, 0.3763], ["Ga", 0.3333, 0.1667, 0.3763], ["Ga", 0.5, 0.5, 0.3763], ["Ga", 0.6667, 0.8333, 0.3763], ["Ga", 0.5, 0.0, 0.3763], ["Ga", 0.6667, 0.3333, 0.3763], ["Ga", 0.8333, 0.6667, 0.3763], ["Ga", 0.8333, 0.1667, 0.3763], ["N", 0.1667, 0.6667, 0.3626], ["N", 0.3333, 1.0, 0.3626], ["N", 0.1667, 0.1667, 0.3626], ["N", 0.3333, 0.5, 0.3626], ["N", 0.5, 0.8333, 0.3626], ["N", 0.5, 0.3333, 0.3626], ["N", 0.6667, 0.6667, 0.3626], ["N", 0.8333, 1.0, 0.3626], ["N", 0.6667, 0.1667, 0.3626], ["N", 0.8333, 0.5, 0.3626], ["N", 0.0, 0.8333, 0.3626], ["N", 1.0, 0.3333, 0.3626], ["H", 0.3333, 1.0, 0.3409], ["H", 0.1667, 0.1667, 0.3409], ["H", 0.3333, 0.5, 0.3409], ["H", 0.5, 0.8333, 0.3409], ["H", 0.6667, 0.6667, 0.3409], ["H", 0.6667, 0.1667, 0.3409], ["H", 0.8333, 0.5, 0.3409], ["H", 0.0, 0.8333, 0.3409], ["H", 1.0, 0.3333, 0.3409], ["Ga", 0.001, 0.4986, 0.9994], ["Ga", 0.1662, 0.8329, 0.0017], ["Ga", 0.9987, 0.9974, 0.0], ["Ga", 0.1662, 0.3333, 0.0067], ["Ga", 0.3347, 0.6696, 0.9968], ["Ga", 0.3338, 0.166, 0.0], ["Ga", 0.502, 0.4995, 0.9989], ["Ga", 0.6651, 0.8322, 0.9985], ["Ga", 0.4975, 0.9993, 0.9967], ["Ga", 0.6663, 0.3311, 0.0009], ["Ga", 0.8299, 0.6648, 0.0], ["Ga", 0.8335, 0.1637, 0.0006], ["N", 0.1675, 0.6651, 0.0133], ["N", 0.3336, 0.0001, 0.0138], ["N", 0.1661, 0.1657, 0.0137], ["N", 0.3348, 0.5019, 0.0124], ["N", 0.4998, 0.834, 0.0123], ["N", 0.4999, 0.3334, 0.0139], ["N", 0.6638, 0.6666, 0.0136], ["N", 0.832, 0.9967, 0.0137], ["N", 0.6656, 0.1632, 0.0132], ["N", 0.8344, 0.4992, 0.0133], ["N", 0.9986, 0.8317, 0.0142], ["N", 0.9992, 0.3324, 0.0145], ["Ga", 0.1672, 0.6664, 0.0548], ["Ga", 0.3344, 0.0, 0.055], ["Ga", 0.1666, 0.1648, 0.0559], ["Ga", 0.3358, 0.5029, 0.0552], ["Ga", 0.5003, 0.8341, 0.054], ["Ga", 0.5002, 0.3337, 0.0551], ["Ga", 0.6665, 0.6674, 0.0549], ["Ga", 0.8324, 0.9988, 0.055], ["Ga", 0.6654, 0.1652, 0.0547], ["Ga", 0.8336, 0.5003, 0.0549], ["Ga", 0.9996, 0.8328, 0.0553], ["Ga", 0.9982, 0.3334, 0.0561], ["N", 0.0, 0.5, 0.0689], ["N", 0.1667, 0.8333, 0.0689], ["N", 0.0, 0.0, 0.0689], ["N", 0.1667, 0.3333, 0.0689], ["N", 0.3333, 0.6667, 0.0689], ["N", 0.3333, 0.1667, 0.0689], ["N", 0.5, 0.5, 0.0689], ["N", 0.6667, 0.8333, 0.0689], ["N", 0.5, 0.0, 0.0689], ["N", 0.6667, 0.3333, 0.0689], ["N", 0.8333, 0.6667, 0.0689], ["N", 0.8333, 0.1667, 0.0689], ["Ga", 0.0, 0.5, 0.1106], ["Ga", 0.1667, 0.8333, 0.1106], ["Ga", 0.0, 0.0, 0.1106], ["Ga", 0.1667, 0.3333, 0.1106], ["Ga", 0.3333, 0.6667, 0.1106], ["Ga", 0.3333, 0.1667, 0.1106], ["Ga", 0.5, 0.5, 0.1106], ["Ga", 0.6667, 0.8333, 0.1106], ["Ga", 0.5, 0.0, 0.1106], ["Ga", 0.6667, 0.3333, 0.1106], ["Ga", 0.8333, 0.6667, 0.1106], ["Ga", 0.8333, 0.1667, 0.1106], ["N", 0.1667, 0.6667, 0.1242], ["N", 0.3333, 1.0, 0.1242], ["N", 0.1667, 0.1667, 0.1242], ["N", 0.3333, 0.5, 0.1242], ["N", 0.5, 0.8333, 0.1242], ["N", 0.5, 0.3333, 0.1242], ["N", 0.6667, 0.6667, 0.1242], ["N", 0.8333, 1.0, 0.1242], ["N", 0.6667, 0.1667, 0.1242], ["N", 0.8333, 0.5, 0.1242], ["N", 0.0, 0.8333, 0.1242], ["N", 1.0, 0.3333, 0.1242], ["Ga", 0.1667, 0.6667, 0.1659], ["Ga", 0.3333, 1.0, 0.1659], ["Ga", 0.1667, 0.1667, 0.1659], ["Ga", 0.3333, 0.5, 0.1659], ["Ga", 0.5, 0.8333, 0.1659], ["Ga", 0.5, 0.3333, 0.1659], ["Ga", 0.6667, 0.6667, 0.1659], ["Ga", 0.8333, 1.0, 0.1659], ["Ga", 0.6667, 0.1667, 0.1659], ["Ga", 0.8333, 0.5, 0.1659], ["Ga", 0.0, 0.8333, 0.1659], ["Ga", 1.0, 0.3333, 0.1659], ["N", 0.0, 0.5, 0.1795], ["N", 0.1667, 0.8333, 0.1795], ["N", 0.0, 0.0, 0.1795], ["N", 0.1667, 0.3333, 0.1795], ["N", 0.3333, 0.6667, 0.1795], ["N", 0.3333, 0.1667, 0.1795], ["N", 0.5, 0.5, 0.1795], ["N", 0.6667, 0.8333, 0.1795], ["N", 0.5, 0.0, 0.1795], ["N", 0.6667, 0.3333, 0.1795], ["N", 0.8333, 0.6667, 0.1795], ["N", 0.8333, 0.1667, 0.1795], ["Ga", 0.0, 0.5, 0.2212], ["Ga", 0.1667, 0.8333, 0.2212], ["Ga", 0.0, 0.0, 0.2212], ["Ga", 0.1667, 0.3333, 0.2212], ["Ga", 0.3333, 0.6667, 0.2212], ["Ga", 0.3333, 0.1667, 0.2212], ["Ga", 0.5, 0.5, 0.2212], ["Ga", 0.6667, 0.8333, 0.2212], ["Ga", 0.5, 0.0, 0.2212], ["Ga", 0.6667, 0.3333, 0.2212], ["Ga", 0.8333, 0.6667, 0.2212], ["Ga", 0.8333, 0.1667, 0.2212], ["N", 0.1667, 0.6667, 0.2349], ["N", 0.3333, 1.0, 0.2349], ["N", 0.1667, 0.1667, 0.2349], ["N", 0.3333, 0.5, 0.2349], ["N", 0.5, 0.8333, 0.2349], ["N", 0.5, 0.3333, 0.2349], ["N", 0.6667, 0.6667, 0.2349], ["N", 0.8333, 1.0, 0.2349], ["N", 0.6667, 0.1667, 0.2349], ["N", 0.8333, 0.5, 0.2349], ["N", 0.0, 0.8333, 0.2349], ["N", 1.0, 0.3333, 0.2349], ["H", 0.3333, 1.0, 0.2566], ["H", 0.1667, 0.1667, 0.2566], ["H", 0.3333, 0.5, 0.2566], ["H", 0.5, 0.8333, 0.2566], ["H", 0.6667, 0.6667, 0.2566], ["H", 0.6667, 0.1667, 0.2566], ["H", 0.8333, 0.5, 0.2566], ["H", 0.0, 0.8333, 0.2566], ["H", 1.0, 0.3333, 0.2566], ["O", 0.1461, 0.3237, 0.639], ["O", 0.3485, 0.1763, 0.6389], ["Sc", 0.106, 0.5012, 0.8371], ["Sc", 0.1039, 0.1456, 0.7719], ["O", 0.1529, 0.6345, 0.684], ["Sc", 0.5265, 0.8907, 0.8231], ["O", 0.6473, 0.4718, 0.9099], ["O", 0.5311, 0.6678, 0.9062], ["Pr", 0.8225, 0.3195, 0.9331], ["O", 0.4719, 0.8079, 0.711], ["O", 0.3641, 0.9153, 0.7544], ["O", 0.4763, 0.9946, 0.9581], ["Sc", 0.8422, 0.0012, 0.9398], ["O", 0.8498, 0.8412, 0.9145], ["Pr", 0.5138, 0.8199, 0.6617], ["O", 0.861, 0.9993, 0.6905], ["Pr", 0.4661, 0.6042, 0.8605], ["O", 0.1393, 0.948, 0.9081], ["Sc", 0.1592, 0.6684, 0.9402], ["O", 0.8374, 0.7833, 0.8582], ["Sc", 0.2193, 0.9833, 0.734], ["O", 0.8854, 0.3492, 0.786], ["O", 0.5289, 0.4401, 0.8475], ["O", 0.8359, 0.4986, 0.6844], ["O", 0.8315, 0.668, 0.6374], ["O", 0.1577, 0.8292, 0.9621], ["O", 0.0726, 0.633, 0.8593], ["Sc", 0.8309, 0.1575, 0.7988], ["O", 0.3354, 0.6365, 0.6373], ["O", 0.661, 0.3226, 0.9618], ["O", 0.2282, 0.4402, 0.8563], ["O", 0.9854, 0.0891, 0.8096], ["Sc", 0.5523, 0.6722, 0.7195], ["O", 0.2677, 0.316, 0.8021], ["Sc", 0.5681, 0.97, 0.7449], ["Sc", 0.4777, 0.3523, 0.8074], ["Sc", 0.6585, 0.6478, 0.9337], ["O", 0.9565, 0.7818, 0.687], ["O", 0.6709, 0.8389, 0.9582], ["O", 0.2221, 0.6048, 0.7496], ["Pr", 0.924, 0.3196, 0.7344], ["O", 0.8545, 0.1663, 0.962], ["Sc", 0.1215, 0.24, 0.8384], ["O", 0.2868, 0.9333, 0.6966], ["O", 0.2063, 0.0171, 0.7818], ["O", 0.6682, 0.1666, 0.7275], ["Sc", 0.8555, 0.9413, 0.7317], ["Sc", 0.8371, 0.5007, 0.7844], ["O", 0.5124, 0.4947, 0.9599], ["Sc", 0.8381, 0.1655, 0.8695], ["Sc", 0.3164, 0.0016, 0.6565], ["Sc", 0.352, 0.3671, 0.7231], ["O", 0.4542, 0.1739, 0.8283], ["O", 0.646, 0.7032, 0.682], ["Pr", 0.5127, 0.8567, 0.9217], ["Pr", 0.2528, 0.856, 0.8654], ["O", 0.3597, 0.1906, 0.7273], ["O", 0.968, 0.2922, 0.8356], ["Sc", 0.9871, 0.8186, 0.9396], ["Sc", 0.6716, 0.69, 0.7775], ["O", 0.7313, 0.0315, 0.8375], ["Sc", 0.2594, 0.749, 0.7167], ["Sc", 0.054, 0.8705, 0.8063], ["O", 0.5602, 0.4408, 0.7122], ["Sc", 0.1952, 0.4889, 0.6667], ["Sc", 0.315, 0.0057, 0.936], ["Sc", 0.5846, 0.2941, 0.7351], ["O", 0.7729, 0.7179, 0.7378], ["O", 0.9854, 0.0059, 0.6377], ["O", 0.0942, 0.7566, 0.7391], ["Sc", 0.2768, 0.4869, 0.7739], ["O", 0.5986, 0.755, 0.8163], ["O", 0.5236, 0.2565, 0.7748], ["O", 0.6799, 0.3409, 0.6374], ["O", 0.4575, 0.8282, 0.8631], ["Sc", 0.8397, 0.8399, 0.6623], ["O", 0.689, 0.8386, 0.6343], ["Pr", 0.8574, 0.592, 0.8787], ["O", 0.9904, 0.3251, 0.685], ["O", 0.6716, 0.5214, 0.7949], ["O", 0.6044, 0.0354, 0.7888], ["O", 0.3469, 0.5, 0.694], ["O", 0.1592, 0.8366, 0.6361], ["O", 0.8885, 0.1164, 0.7587], ["O", 0.7939, 0.3289, 0.8801], ["O", 0.6486, 0.8416, 0.7504], ["O", 0.8607, 0.8232, 0.7946], ["O", 0.8117, 0.463, 0.7432], ["O", 0.4494, 0.1653, 0.9105], ["Sc", 0.0161, 0.6764, 0.6607], ["O", 0.9988, 0.504, 0.6363], ["Sc", 0.0011, 0.9471, 0.8809], ["Sc", 0.846, 0.3519, 0.6586], ["O", 0.8337, 0.1788, 0.6375], ["O", 0.1125, 0.945, 0.8458], ["O", 0.0548, 0.0143, 0.7385], ["O", 0.3284, 0.6766, 0.9581], ["O", 0.0123, 0.4855, 0.9604], ["Sc", 0.5082, 0.327, 0.9405], ["Pr", 0.559, 0.2759, 0.8708], ["Pr", 0.6299, 0.4873, 0.6659], ["O", 0.9957, 0.9909, 0.9612], ["O", 0.4711, 0.9809, 0.6379], ["O", 0.0188, 0.6734, 0.7976], ["O", 0.9983, 0.1213, 0.8722], ["O", 0.3308, 0.8726, 0.8139], ["O", 0.2387, 0.5901, 0.8053], ["Sc", 0.4153, 0.0599, 0.7915], ["O", 0.1711, 0.3219, 0.7475], ["O", 0.3379, 0.1696, 0.9612], ["Sc", 0.9741, 0.1584, 0.6605], ["O", 0.7581, 0.0762, 0.9086], ["Sc", 0.8057, 0.8894, 0.8287], ["Sc", 0.8982, 0.6538, 0.721], ["Sc", 0.2082, 0.7284, 0.7795], ["O", 0.4606, 0.5379, 0.7555], ["O", 0.2962, 0.8252, 0.9131], ["O", 0.9839, 0.6459, 0.9177], ["O", 0.8194, 0.6746, 0.9616]]}, "definitions": "The barrier for holes is the channel's valence edge less the insulator's, and that for electrons is the insulator's conduction edge less the channel's. By our own rule, the glass's valence edge passes over one filled level for every 20 anions, which in oxides usually puts it 0.2 to 0.7 eV under the highest, and with nitrogen can put it further. Its conduction edge passes over up to as many empty levels that are spread over fewer than ten atoms.", "run_times": ["r²SCAN and HSE06 on the channel's crystal in our DFT code (4 atoms): 11 s on 16 vCPUs (Intel Xeon).", "melt, quench and vibrations of the glass with PET-MAD, 6 runs (100 atoms): 1,123 to 3,003 s each on 4 vCPUs (AMD EPYC, Intel Xeon).", "r²SCAN relaxation of the glass in our DFT code, 6 runs (100 atoms): 107 to 487 s each on 16 vCPUs (AMD EPYC, Intel Xeon).", "levels of the glass in our DFT code, once with HSE06 and twice with dielectric-dependent PBE0, 6 runs (100 atoms): 271 to 614 s each on 16 vCPUs (AMD EPYC, Intel Xeon).", "melt and quench of the insulator on the channel with PET-MAD, 10 runs (287 atoms): 831 to 2,066 s each on 16 vCPUs (AMD EPYC).", "r²SCAN relaxation of the stack in our DFT code, 10 runs (377 atoms): 395 to 1,135 s each on 16 vCPUs (AMD EPYC, Intel Xeon)."]}